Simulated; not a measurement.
{"formula": "NiSnTe", "space_group": "Pmn2_1", "property": "plasma frequency and Fermi velocity", "method": {"name": "r²SCAN", "program": "The DFT code and BoltzTraP2 26.3.1", "known_error": "In our tests on 28 metals, its plasma frequencies missed the measured ones by 13% in the median and were mostly too high, most of all in the magnets Fe and FeSn, at 1.7 and 2.6 times the measured."}, "notes": ["BoltzTraP2 interpolated the bands from 672 irreducible k-points. The sums over the Fermi surface are at 300 K, without spin–orbit coupling. The plasma frequency is Drude's, unscreened. All electrons are taken to have one mean free path λ, which isn't calculated. Correlations that make electrons heavier are left out."], "values": {"plasma_frequency_eV": 3.21, "rms_fermi_velocity_1e5_m_per_s": 4.81, "resistivity_times_mean_free_path_1e-16_ohm_m2": 24.4, "lowest_plasma_frequency_eV": 2.88, "highest_plasma_frequency_eV": 3.74, "resistivity_times_mean_free_path_along_best_axis_1e-16_ohm_m2": 20.1, "resistivity_times_mean_free_path_along_worst_axis_1e-16_ohm_m2": 28.3}, "structure": {"cell": {"a": 3.848, "b": 6.331, "c": 5.32}, "sites": [["Ni", "2a", 0, 0.2426, 0], ["Sn", "2a", 0, 0.6034, 0.223], ["Te", "2a", 0, 0.8836, 0.7839]], "relaxed_in": "r²SCAN", "starting_structure": "a calculated one from the Alexandria database"}, "ground_state": {"method": "r²SCAN", "program": "dft", "energy_above_hull_meV_per_atom": 19, "magnetic_order": "none"}, "notes_on_the_results": {"notes": ["The plasma frequency is 3.74 eV along a, 2.95 along b and 2.88 along c, with a root mean square of 3.21. On their own k-mesh, these sums have 0.37 states per eV and atom at the Fermi level.", "The resistivity times λ is 20.1 × 10⁻¹⁶ Ω m² along a, 26.2 along b and 28.3 along c, with a harmonic mean of 24.4.", "The remaining notes are on the crystal's structure and ground state.", "Another structure of this formula, one built by analogy in space group Pbca, lies 14 meV per atom below the crystal."]}, "run_times": {"this_property": ["r²SCAN single point with band energies (6 atoms, 320 k-points, bands at 112 k-points): 23 s on 4 vCPUs (AMD EPYC).", "r²SCAN single point with band energies, 4 runs (6 atoms, 320 k-points): from 7 s (bands at 280 k-points) to 15 s (bands at 672 k-points) on 16 vCPUs (AMD EPYC), summing to 48 s.", "BoltzTraP2, band interpolation and Boltzmann transport, 3 runs (6 atoms): from 6 s (5 bands, 112 irreducible k-points) to 7 s (6 bands, 672 irreducible k-points) on 4 vCPUs (AMD EPYC), summing to 19 s.", "Together these used 16 vCPU-minutes."]}}